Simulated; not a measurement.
{"material": "amorphous Al₅₅Si₂₆P₁₉ oxide", "nominal_atomic_percent": {"Al": 19.5, "O": 64.54, "P": 6.74, "Si": 9.22}, "how_its_cells_were_made": "The learned potential PET-MAD-S 1.6 cooled 6 melts of about 99 atoms (starting temperature 3300 to 4300 K) at 74 to 94 K/ps, with its pressure corrected to DFT's, to 45% of their starting temperature, and then to 300 K in a few ps. VASP, in r²SCAN+rVV10 without spin, then relaxed each glass's atoms and volume at 0 K. Springs kept the hot anions from pairing. So fast a quench leaves more disorder than a real glass has, and the composition may really crystallise or unmix.", "cell": "Number 5 of 6. One cell's values scatter about the glass's.", "atoms_in_the_cell": {"Al": 20, "O": 65, "P": 6, "Si": 10}, "structure": {"method": "A learned potential's quench, last relaxed in r²SCAN+rVV10 by our DFT code.", "cubic_cell_side_angstrom": 10.692, "positions_angstrom": {"Al": [[4.36, 3.31, 2.11], [2.47, 0.36, 7.96], [1.47, 8.58, 6.4], [4.04, 8.81, 8.41], [8.19, 7.64, 4.13], [9.42, 4.36, 7.27], [3.72, 4.1, 5.35], [6.2, 3.39, 7.22], [6.27, 7.65, 9.9], [9.38, 9.16, 10.21], [1.14, 7.12, 1.41], [3.77, 7.18, 6.24], [3.12, 0.36, 4.93], [2.72, 1.42, 0.17], [1.5, 9.04, 10.16], [8.65, 1.84, 5.73], [0.29, 2.24, 8.82], [0.31, 10.26, 1.58], [7.78, 0.68, 8.3], [4.84, 6.49, 1.93]], "O": [[7.39, 6.26, 3.47], [8.89, 5.33, 8.71], [5.82, 2.99, 0.92], [0.1, 8.99, 9.15], [2.81, 4.92, 9.11], [4.17, 5.7, 5.66], [5.39, 9.3, 9.76], [6.59, 5.02, 7.83], [5.06, 8.23, 6.85], [0.25, 2.21, 10.64], [7.85, 8.83, 2.88], [7.9, 8.49, 0.17], [2.76, 8.09, 4.98], [3.02, 2.74, 1.2], [3.8, 5.76, 0.77], [3.29, 9.98, 3.52], [9.06, 0.63, 6.91], [2.72, 7.87, 7.48], [9.57, 0.04, 0.58], [6.74, 0.7, 9.83], [6.86, 6.0, 10.16], [8.75, 9.93, 8.73], [7.23, 1.34, 4.84], [6.21, 10.2, 1.25], [7.71, 4.58, 1.47], [4.8, 3.31, 8.36], [8.14, 3.27, 6.68], [6.69, 10.05, 7.09], [1.15, 5.48, 1.93], [1.87, 8.16, 2.64], [0.07, 8.54, 0.96], [0.13, 3.55, 7.78], [0.69, 5.09, 4.43], [1.71, 10.58, 0.58], [4.74, 0.69, 5.46], [0.22, 0.52, 3.01], [5.4, 3.32, 5.57], [9.49, 5.5, 5.94], [4.42, 7.18, 9.35], [7.1, 7.75, 8.34], [7.52, 7.99, 5.66], [10.57, 9.24, 6.54], [7.41, 3.69, 9.81], [2.81, 3.45, 6.71], [2.28, 10.31, 6.31], [2.99, 4.14, 3.61], [2.69, 9.73, 9.14], [5.0, 2.21, 3.3], [5.35, 4.94, 2.6], [0.86, 6.9, 6.06], [9.92, 7.16, 4.14], [5.92, 7.63, 1.16], [2.02, 7.28, 10.51], [6.45, 1.63, 7.44], [8.28, 2.27, 0.97], [7.26, 3.56, 3.78], [0.66, 3.01, 2.89], [0.62, 0.6, 8.16], [1.96, 1.6, 4.45], [9.05, 1.75, 9.18], [4.26, 7.64, 3.12], [2.46, 2.09, 9.0], [4.35, 0.67, 0.05], [4.3, 0.05, 7.86], [10.17, 2.05, 4.83]], "P": [[3.07, 8.48, 3.53], [0.58, 1.78, 3.83], [7.23, 3.37, 0.64], [10.58, 6.21, 5.16], [7.44, 5.15, 9.07], [5.64, 10.64, 10.54]], "Si": [[3.28, 6.2, 10.01], [5.48, 0.45, 6.85], [6.17, 2.44, 4.36], [10.09, 10.19, 7.72], [9.45, 1.59, 0.04], [3.24, 3.53, 8.27], [1.45, 4.45, 3.13], [7.04, 8.79, 1.53], [6.71, 8.39, 6.95], [6.97, 4.87, 2.94]]}}, "density": {"method": "The volume that VASP's r²SCAN+rVV10 gave after the learned potential's quench.", "known_error": "It was 4% from the measured density (root mean square) in 45 oxide glasses and dense films.", "g_per_cm3": 2.78}, "thermal_conductivity": {"method": "Calculated by the harmonic theory of Allen and Feldman, in r²SCAN+rVV10 without spin, by our plane-wave PAW DFT code. That relaxed the cell's atoms again at its volume, to 0.003 eV/Å, and found its force constants by perturbation theory, at 500 eV and Γ. They were interpolated to 4×4×4 wavevectors, with the long-ranged forces of the Born charges. A mode's diffusivity sums its couplings to the others by the heat flux, and we gave that sum's delta function a Gaussian's standard deviation of 1.5 meV, which is four spacings of the lower half of the modes. The modes have Bose–Einstein statistics, and the structure is frozen at every temperature. Anharmonicity, the long free paths of sound waves, any electrons' heat and a film's interfaces are left out.", "known_error": "It usually reads low, and it failed its check on films. For about 55 bulk oxide glasses at room temperature, it gave a median 0.8 of the measured value, and 0.65 to 1.1 for eight in ten. About a quarter of those were measured as diffusivities, which we multiplied by our own heat capacities. For 19 oxide and nitride films the median was 0.8 too, but that range was 0.5 to 1.6, and it predicted the changes between one laboratory's films no better than assuming none. In–Zn and In–Ga–Zn oxides read 0.45 to 0.75, and no oxide of Hf or Zr could be checked. Other temperatures are nearly unchecked, and the cold values can be much lower still, as Si₃N₄'s was at 100 K.", "cautions": ["Some of these results are doubtful; see the notes after them."], "at_300_k_w_per_m_k": 0.987, "along_x_y_and_z_at_300_k_w_per_m_k": [1.02, 0.955, 0.985], "by_temperature_w_per_m_k": {"100 K": 0.426, "150 K": 0.633, "200 K": 0.788, "250 K": 0.902, "300 K": 0.987, "400 K": 1.1, "500 K": 1.17, "600 K": 1.21}, "notes_on_the_results": {"cautions": ["In this cell, some interpolated modes away from Γ are imaginary, and are left out."]}}, "dielectric_response": {"method": "Perturbation theory in r²SCAN+rVV10 by our DFT code, on a shifted 2×2×2 mesh, with the ions' part from the harmonic modes at Γ. One soft mode can dominate that part in a cell.", "known_error": "These weren't themselves checked against measurements. In 356 oxide cells both constants were a median 2% above those of a method in VASP, whose static constant erred by about 25% against measured oxides. That one was 1.6 to 1.8 times too high for five of nine films with much La or Zr, and only 0.4 to 0.6 of the four highest measured constants, those of Nb₂O₅, SrTa₂O₆, LaLuO₃ and a bismuth borate.", "electronic_dielectric_constant": 2.51, "static_dielectric_constant": 6.34, "mean_born_charges_e": {"Al": 2.81, "O": -1.69, "P": 3.58, "Si": 3.19}}, "run_times": ["r²SCAN+rVV10 relaxation, perturbation theory with a field and Allen–Feldman sums in our DFT code (101 atoms): 367 s on 16 vCPUs (AMD EPYC)."]}